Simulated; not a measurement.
{"conductor": "Ru (hcp)", "boundary": "(21-31) twin boundary", "disorientation_deg": 32, "guest": "S", "series": ["The resistance that guests add to the (21-31) twin boundary of Ru (hcp)", "The resistance that S adds to conductors' grain boundaries"], "method": "Landauer transmission at zero bias between two semi-infinite perfect crystals, from plane-wave PAW DFT in our DFT code, in r²SCAN, PBEsol and LAK (the meta-GGA of Lebeda, Aschebrock and Kümmel), all on one structure. The junction's potential comes from a slab of 109 atoms, with about 15 Å or more of each crystal, k-points that span 38 Å or more, a Gaussian smearing of 0.1 eV and no search for lower electronic states. Each crystal's potential comes from a bulk run of its own. The plane waves fade out smoothly around 450 eV in r²SCAN, 360 eV in PBEsol and 570 eV in LAK. The conductance per area, G, is averaged over the electrons' energies at 300 K, with the atoms at rest, and is summed over 475 inequivalent k-points in r²SCAN, which the program refined. With G₁ and G₂ the perfect crystals' ballistic conductances, the specific resistance is 1/G − (1/G₁ + 1/G₂)/2, a formula that takes the arriving electrons' directions to be randomised. 1 fΩ m² is 10⁻¹⁵ Ω m². Those sizes and methods are of the cell with 3.21 guests per nm². The clean boundary has the same cutoffs, in its own repeat.", "structure_found_by": "The clean boundary is flat, ordered and at 0 K. 1,665 trials on interatomic potentials, ranked by the learned potential PET-MAD, proposed its forms. r²SCAN relaxed the best in a periodic bicrystal, whose boundaries are about 12 Å apart, and this is the lowest that ended soundly, or the simplest that ties with it. It was then set between two perfect crystals at r²SCAN's lattice, which were held at the offset of that bicrystal's grains, and r²SCAN relaxed the 18 Å between them again, in a slab with about 7 Å or more of each. At 1.07 guests per nm², a learned potential proposed the guest's sites, r²SCAN relaxed 6 of them, and the lowest sound one was taken. Each denser cell starts from that site in a smaller repeat, with no new search, so it needn't be the lowest form at its coverage, and whether it would form wasn't calculated. Every cell was relaxed as a bicrystal with guests at one of its two boundaries, whose grains could part and slide, and then between perfect crystals as the clean one was. The guests are an ordered array, and not a random one. The dilute guest had no moment over 0.1 μB, so no cell has spin.", "tests": "On 15 ordered grain boundaries in 11 conductors, 25 Å of each crystal in the slab changed the resistance by at most 0.5%. Relaxing a region about 10 Å thicker around each of those boundaries changed its resistance by at most 2%. As a second code, SIESTA with TBtrans repeated 200 of our smaller ordered boundaries in PBEsol, on the same structures and by the same formula. Of those, 95 had a guest, and 183 were drawn at random. It gave no result on 2 more. Our DFT code's whole resistance differed from SIESTA's by a median 1.3%, and by at most 20%. In seven null tests, in which the guest was the host's own atom in a shaken supercell, the resistance came within 1.5% of the clean boundary's, and our margin for a real change is twice that. Without the refined run, what the guests add in the main method moved by a median 0.2% of the clean boundary's resistance, and by at most 3%, in 51 cells of 19 cases. A null test at copper's coherent twin was then 3.6% off, so without that run the margin is 7% at a boundary that reflects under a tenth.", "lab_check": "We found no usable measurement of what a known amount of an impurity adds to a boundary's resistance. On elemental metals' clean boundaries this method missed its lab check, as in earlier studies, since real polycrystals resisted up to several times as much.", "the_dilute_site": {"about": "In r²SCAN, PBEsol and RPBE, on r²SCAN's structures, scaled to each method's lattice, at a fixed length and at 0 K. A negative energy favours the boundary over the guest's lowest site in the bulk. In 20 tests, twice the area moved such an energy by about 0.04 eV on average (3 to 6% of the mean size), and by 0.2 eV at most. The lab check above isn't of these energies.", "sort": "an added atom", "distance_from_the_boundary's_plane_A": 0.34, "segregation_energy_eV": {"r²SCAN": -2.42, "PBEsol": -2.56, "RPBE": -2.28}}, "by_coverage": [{"guests_per_nm2": 1.07, "guests'_spacing_along_their_rows_and_between_those_A": [8.9, 10.5], "doubts": ["Some of these results are doubtful; see the notes after them."], "results": {"r²SCAN": {"specific_resistance_fOhm_m2": 0.758, "conductance_per_fOhm_m2": 0.7059, "perfect_crystal's_ballistic_conductance_per_fOhm_m2": 1.52, "percent_of_channels_reflected": 53.5, "program's_estimate_of_the_k_sum's_error_in_the_conductance_percent": 0.8}, "PBEsol": {"specific_resistance_fOhm_m2": 0.76, "conductance_per_fOhm_m2": 0.7034, "perfect_crystal's_ballistic_conductance_per_fOhm_m2": 1.51, "percent_of_channels_reflected": 53.4, "program's_estimate_of_the_k_sum's_error_in_the_conductance_percent": 0.8}, "LAK": {"specific_resistance_fOhm_m2": 0.764, "conductance_per_fOhm_m2": 0.7034, "perfect_crystal's_ballistic_conductance_per_fOhm_m2": 1.52, "percent_of_channels_reflected": 53.7, "program's_estimate_of_the_k_sum's_error_in_the_conductance_percent": 0.8}}, "clean_boundary's_specific_resistance_fOhm_m2": {"r²SCAN": 0.767, "PBEsol": 0.767, "LAK": 0.778}, "added_resistance_fOhm_m2": {"r²SCAN": -0.01, "PBEsol": -0.007, "LAK": -0.014}, "added_as_percent_of_the_clean": {"r²SCAN": -1, "PBEsol": -1, "LAK": -2}, "agreement": "The change is within our margin of 3% in every method.", "in_r²SCAN": {"guest's_neighbours_within_1.25_times_its_shortest_bonds_A": {"Ru": [2.21, 2.24, 2.26, 2.27, 2.33, 2.35, 2.77]}, "widening_over_the_clean_boundary_A": 0.1, "grains'_slide_from_the_start_A": 0.04, "largest_change_in_a_distance_under_3.5_A_from_the_start_A": 0.04, "guest's_Bader_charge_e": -0.57}, "notes_on_the_results": {"doubts": ["In r²SCAN and PBEsol and LAK this cell or the clean one lacks the second, refined self-consistent run, so their difference is less sure."]}}, {"guests_per_nm2": 3.21, "guests'_spacing_along_their_rows_and_between_those_A": [5.0, 6.2], "doubts": ["Some of these results are doubtful; see the notes after them."], "results": {"r²SCAN": {"specific_resistance_fOhm_m2": 0.763, "conductance_per_fOhm_m2": 0.7025, "perfect_crystal's_ballistic_conductance_per_fOhm_m2": 1.51, "percent_of_channels_reflected": 53.6, "program's_estimate_of_the_k_sum's_error_in_the_conductance_percent": 0.8}, "PBEsol": {"specific_resistance_fOhm_m2": 0.765, "conductance_per_fOhm_m2": 0.6998, "perfect_crystal's_ballistic_conductance_per_fOhm_m2": 1.51, "percent_of_channels_reflected": 53.5, "program's_estimate_of_the_k_sum's_error_in_the_conductance_percent": 0.7}, "LAK": {"specific_resistance_fOhm_m2": 0.766, "conductance_per_fOhm_m2": 0.7015, "perfect_crystal's_ballistic_conductance_per_fOhm_m2": 1.52, "percent_of_channels_reflected": 53.7, "program's_estimate_of_the_k_sum's_error_in_the_conductance_percent": 0.7}}, "clean_boundary's_specific_resistance_fOhm_m2": {"r²SCAN": 0.767, "PBEsol": 0.767, "LAK": 0.778}, "added_resistance_fOhm_m2": {"r²SCAN": -0.005, "PBEsol": -0.002, "LAK": -0.012}, "added_as_percent_of_the_clean": {"r²SCAN": -1, "PBEsol": 0, "LAK": -2}, "agreement": "The change is within our margin of 3% in every method.", "in_r²SCAN": {"guest's_neighbours_within_1.25_times_its_shortest_bonds_A": {"Ru": [2.21, 2.23, 2.35, 2.36, 2.38, 2.38, 2.7]}, "widening_over_the_clean_boundary_A": 0.31, "grains'_slide_from_the_start_A": 0.26, "largest_change_in_a_distance_under_3.5_A_from_the_start_A": 0.46, "guest's_Bader_charge_e": -0.59}, "notes_on_the_results": {"doubts": ["In r²SCAN and PBEsol and LAK this cell or the clean one lacks the second, refined self-consistent run, so their difference is less sure."]}}], "the_boundary": {"about": "In r²SCAN, for the clean boundary in the periodic bicrystal. A bond joins atoms within 3.24 Å. An atom is disturbed if its neighbours lie, as a root mean square, over a tenth of the shortest bond from their places in either grain.", "lattice_constants_A": [2.704, 2.704, 4.262], "energy_J_m2": 1.965, "excess_volume_A3_per_A2": 0.3, "repeat's_area_A2": 31.1, "the_boundary's_plane_is": "no mirror or glide plane", "disturbed_atoms_per_nm2": 35.3, "net_bonds_missing_per_nm2": 22.5, "shortest_distances_A": {"bicrystal": {"Ru–Ru": 2.33}, "bulk": {"Ru–Ru": 2.64}}}, "structure_at_3.21_guests_per_nm2": {"guest's_place_among_the_atoms_between_counted_from_0": 20, "repeat_in_the_plane_A": [[5.0477, 0.0, 0.0], [-1.4262, 6.1701, 0.0]], "lower_crystal": {"fills_the_heights_below_A": 3.781, "vectors_A": [[5.0477, 0.0, 0.0], [-1.4262, 6.1701, 0.0], [1.4486, 2.1125, 0.8666]], "atoms_A": [["Ru", -0.535, 2.927, 6.02], ["Ru", -3.059, 2.631, 6.742]]}, "atoms_between_A": [["Ru", 1.264, 2.467, 4.141], ["Ru", 0.195, 4.872, 4.29], ["Ru", 2.717, 4.577, 5.013], ["Ru", 3.069, 0.812, 5.154], ["Ru", 0.543, 0.517, 5.873], ["Ru", -0.534, 2.928, 6.013], ["Ru", 1.991, 2.625, 6.739], ["Ru", 0.918, 5.04, 6.888], ["Ru", 3.446, 4.745, 7.626], ["Ru", 3.805, 0.987, 7.756], ["Ru", 1.271, 0.682, 8.453], ["Ru", 0.187, 3.093, 8.628], ["Ru", 2.733, 2.799, 9.312], ["Ru", 1.628, 5.175, 9.525], ["Ru", -0.908, 4.92, 10.278], ["Ru", 4.513, 1.106, 10.333], ["Ru", 1.978, 0.868, 10.987], ["Ru", 0.949, 3.287, 11.1], ["Ru", 3.52, 2.991, 11.916], ["Ru", 2.076, 5.316, 12.319], ["S", 2.0, 1.599, 13.076], ["Ru", -0.546, 5.669, 13.141], ["Ru", 0.543, 3.357, 13.619], ["Ru", 4.01, 1.239, 14.293], ["Ru", 3.067, 3.73, 14.345], ["Ru", 1.501, 1.484, 15.247], ["Ru", 1.206, 5.273, 15.257], ["Ru", 3.694, 5.583, 15.976], ["Ru", -0.259, 3.177, 16.195], ["Ru", 2.263, 3.46, 16.884], ["Ru", 3.359, 1.065, 17.011], ["Ru", 0.831, 1.363, 17.782], ["Ru", 0.474, 5.12, 17.865], ["Ru", 2.997, 5.423, 18.597], ["Ru", 4.067, 3.01, 18.76], ["Ru", 1.547, 3.307, 19.481], ["Ru", 2.632, 0.896, 19.625], ["Ru", 0.105, 1.192, 20.347], ["Ru", -0.251, 4.951, 20.485], ["Ru", 2.274, 5.252, 21.211], ["Ru", 3.344, 2.846, 21.36]], "upper_crystal": {"fills_the_heights_above_A": 21.719, "vectors_A": [[-5.0477, 0.0, 0.0], [1.4262, -6.1701, 0.0], [-1.4486, -2.1125, 0.8666]], "atoms_A": [["Ru", 4.072, 3.007, 18.758], ["Ru", 6.596, 3.303, 19.48]]}}, "run_times": ["r²SCAN relaxation between two leads, in our DFT code (72 atoms): 11 s on one H200.", "r²SCAN relaxation of a bicrystal and its third vector, in our DFT code (169 atoms): 18 s on one H100.", "r²SCAN relaxation of a bicrystal and its third vector, in our DFT code (168 atoms): 310 s on 32 vCPUs (AMD EPYC 9755).", "r²SCAN relaxation between two leads, in our DFT code (217 atoms): 27 s on one H100.", "r²SCAN transmission in our DFT code, 2 runs (109 to 325 atoms): 83 to 510 s each on one H100.", "PBEsol transmission in our DFT code, 3 runs (108 to 325 atoms): 88 to 509 s each on one H100.", "LAK transmission in our DFT code, 2 runs (109 to 325 atoms): 101 to 490 s each on one H100.", "r²SCAN transmission in our DFT code (108 atoms): 1,850 s on 32 vCPUs (AMD EPYC 9755).", "LAK transmission in our DFT code (108 atoms): 2,725 s on 32 vCPUs (AMD EPYC 9755).", "r²SCAN relaxation of a bicrystal and its third vector, in our DFT code, 2 runs (56 to 57 atoms): 125 to 195 s each on 16 vCPUs (Intel Xeon, Intel Xeon 6975P-C).", "r²SCAN relaxation between two leads, in our DFT code (73 atoms): 159 s on 32 vCPUs (AMD EPYC 9755)."]}